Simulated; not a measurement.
{"material": "ScIr3B", "space_group": "Pm-3m (221)", "method": "Plane-wave PAW DFT in our DFT code, on a perfect, fully ordered crystal, which may really be disordered, or stable only at another pressure or temperature. The main method, r²SCAN, relaxed it at 0 K within its space group, and searched its primitive cell for a lower electronic or magnetic state. Its Fermi surface is in r²SCAN, PBEsol, LAK (the meta-GGA of Lebeda, Aschebrock and Kümmel), HSE06 and r²SCAN with spin–orbit coupling, all from that structure and any moments, with no further search. Spin–orbit coupling is left out unless it's named. The interpolated bands were cut into sheets at a row of energies, for a thermal mean at 295 K, and Chambers's formula was summed over the electrons' semiclassical orbits on them, without magnetic breakdown. Except in any section on phonons, the scattering isn't calculated. Every state is assumed to have either the same mean free path λ or the same relaxation time, whose size then cancels from the weak-field Hall coefficient.", "definitions": "The Hall tensor R is that of E = (R B) × J, and is negative for electrons. Its mean is a third of its trace. The Hall density is 1/|eR|, from that mean, and counts the carriers only for a single round pocket. ρλ is the resistivity times an equal path, and its mean is that of the mean conductivity. The Hall mobility is the size of the mean R over the mean resistivity, so in an anisotropic metal it mixes directions. It's left out where the anisotropy is extreme, or puts it above the mobility for every choice of axes. The ballistic conductance is per area of the named plane. x lies along a, y in the plane of a and b, and z at right angles to both.", "tests": "Our tests, as shares of a Hall tensor's largest component (or of 0.5e-10 m³/C, if that is more), for assumed scattering: in the main method, finer meshes and sheets moved about 4,000 metals' tensors at 0 K by a median 0.3%, about one in 100 by over 10%, and the worst by 56%. Our own sum over the triangles stands in for the orbits where the usual sheets failed, where ρλ differs over tenfold between directions, or where the tensors at 0 and 295 K lie very far apart. In PBEsol, VASP with BoltzTraP2 repeated 131 cells of up to 8 atoms within a median 2.5% for equal paths and 5% for equal times, though a tenth were over about 20% off, and the worst 73%. The finer settings moved the mean transverse magnetoresistance at 100 T nm by a median 0.3% of itself and up to 20%, where it's over 0.001%. HSE06's k-mesh is twice as coarse as the others', and neither it nor the phonons' meshes were tested.", "lab_check": "Our Hall coefficients missed their lab check, which was fixed beforehand for equal paths. In 15 nonmagnetic compounds at room temperature, two of them silicides and none an aluminide, the main method's differed from the measured ones by a median 59%, with one sign wrong, and 5 of 14 elements' signs were wrong too. For equal times the compounds' differed by 57%, with no sign wrong. With the phonons' own scattering they differed by 39%, with no sign wrong, in the 14 that gave a value. Most of the measurements are of films or were read off figures, and three doubtful ones were left out. Other studies of three of our worst misses, which we looked for only afterwards, differ from those used by up to tenfold and lie nearer to ours, so these figures may overstate our errors up to twofold.", "with_the_phonons'_scattering": {"method": "The linearised Boltzmann equation was solved at 295 K, at each functional's own 0 K lattice and without spin–orbit coupling, with harmonic phonons and their couplings from density-functional perturbation theory. It leaves out thermal expansion, anharmonicity, defects and all other scattering. The mean free path is ρλ over the resistivity, averaged over three axes.", "by_method": {"r²SCAN": {"Hall_coefficient_1e-10_m3_C": 0.668, "resistivity_uohm_cm": 28.0, "mean_free_path_nm": 5.02, "Hall_mobility_cm2_V_s": 2.4, "cell_lengths_A": [4.117, 4.117, 4.117]}}, "the_resistivity's_lab_check": "This method missed its lab check. At room temperature the main method differed from the measured phonon-limited resistivities of 10 compounds by a factor of 1.6 on average (7 too low). Studies of one compound can differ by 70%. It differed from 16 less certain values, most of which include defects' resistance, by a factor of 1.9 on average (15 too low)."}, "Hall_coefficient_at_295_K_for_assumed_scattering_1e-10_m3_C": {"r²SCAN": {"equal_mean_free_paths": 0.377, "equal_relaxation_times": 0.132}, "PBEsol": {"equal_mean_free_paths": 0.463, "equal_relaxation_times": 0.295}, "LAK": {"equal_mean_free_paths": 0.33, "equal_relaxation_times": 0.05}, "HSE06": {"equal_mean_free_paths": -0.136, "equal_relaxation_times": -1.01}, "r²SCAN with spin–orbit coupling": {"equal_mean_free_paths": 0.462, "equal_relaxation_times": 0.261}}, "its_mean_for_equal_paths": {"sign": "The methods disagree on its sign.", "range_across_methods_1e-10_m3_C": 0.599, "as_percent_of_their_mean_size": 170.0}, "from_that_mean": {"r²SCAN": {"sign": "as of holes", "Hall_density_1e22_per_cm3": 16.6, "Hall_density_per_atom": 2.31, "Hall_mobility_for_each_nm_of_path_cm2_V_s": 0.268}, "PBEsol": {"sign": "as of holes", "Hall_density_1e22_per_cm3": 13.5, "Hall_density_per_atom": 1.88, "Hall_mobility_for_each_nm_of_path_cm2_V_s": 0.334}, "LAK": {"sign": "as of holes", "Hall_density_1e22_per_cm3": 18.9, "Hall_density_per_atom": 2.64, "Hall_mobility_for_each_nm_of_path_cm2_V_s": 0.232}, "r²SCAN with spin–orbit coupling": {"sign": "as of holes", "Hall_density_1e22_per_cm3": 13.5, "Hall_density_per_atom": 1.89, "Hall_mobility_for_each_nm_of_path_cm2_V_s": 0.329}}, "by_band_in_r²SCAN_for_equal_paths": {"about": "The bands near the Fermi level, upwards in energy, but for those with next to no part. Two that a screw axis sticks together on a face of the zone count as one.", "bands": [{"percent_of_the_conductivity": 10.7, "part_of_the_mean_Hall_coefficient_1e-10_m3_C": 0.759}, {"percent_of_the_conductivity": 89.3, "part_of_the_mean_Hall_coefficient_1e-10_m3_C": -0.382}]}, "magnetoresistance": {"about": "The rise of the resistivity in a field, in % and to no finer than 0.001, for equal paths. It depends only on the field times the path. A mean is over fields and currents along x, y and z. These values have no lab check.", "transverse_mean": {"r²SCAN": {"100 T nm": 0.38, "1000 T nm": 21.0}, "PBEsol": {"100 T nm": 0.41, "1000 T nm": 21.0}, "LAK": {"100 T nm": 0.36, "1000 T nm": 21.0}, "HSE06": {"100 T nm": 0.33, "1000 T nm": 19.0}, "r²SCAN with spin–orbit coupling": {"100 T nm": 0.4, "1000 T nm": 21.0}}, "longitudinal_mean": {"r²SCAN": {"100 T nm": 0.33, "1000 T nm": 18.0}, "PBEsol": {"100 T nm": 0.33, "1000 T nm": 18.0}, "LAK": {"100 T nm": 0.33, "1000 T nm": 18.0}, "HSE06": {"100 T nm": 0.33, "1000 T nm": 18.0}, "r²SCAN with spin–orbit coupling": {"100 T nm": 0.33, "1000 T nm": 18.0}}}, "Fermi_surface": {"r²SCAN": {"rho_lambda_1e-16_ohm_m2": 14.1, "mean_speed_1e5_m_s": 4.72, "ballistic_conductance_1e15_S_m2": {"(001)": 0.552, "(110)": 0.518, "(111)": 0.533}}, "PBEsol": {"rho_lambda_1e-16_ohm_m2": 13.9, "mean_speed_1e5_m_s": 4.6, "ballistic_conductance_1e15_S_m2": {"(001)": 0.561, "(110)": 0.526, "(111)": 0.54}}, "LAK": {"rho_lambda_1e-16_ohm_m2": 14.3, "mean_speed_1e5_m_s": 4.78, "ballistic_conductance_1e15_S_m2": {"(001)": 0.544, "(110)": 0.511, "(111)": 0.526}}, "HSE06": {"rho_lambda_1e-16_ohm_m2": 15.2, "mean_speed_1e5_m_s": 5.25, "ballistic_conductance_1e15_S_m2": {"(001)": 0.508, "(110)": 0.483, "(111)": 0.497}}, "r²SCAN with spin–orbit coupling": {"rho_lambda_1e-16_ohm_m2": 14.0, "mean_speed_1e5_m_s": 4.58, "ballistic_conductance_1e15_S_m2": {"(001)": 0.553, "(110)": 0.52, "(111)": 0.535}}}, "at_0_K": {"Hall_coefficient_1e-10_m3_C": {"r²SCAN": {"equal_mean_free_paths": 0.378, "equal_relaxation_times": 0.145}}, "largest_change_of_a_component_with_finer_meshes_and_sheets_in_r²SCAN": {"equal_mean_free_paths": {"1e-10_m3_C": 0.0, "percent_of_the_largest_component": 0.0}, "equal_relaxation_times": {"1e-10_m3_C": 0.003, "percent_of_the_largest_component": 1.9}}}, "copper_calculated_likewise": {"Hall_coefficient_at_295_K_1e-10_m3_C": {"with_the_phonons'_scattering": {"r²SCAN": -0.399, "PBEsol": -0.389, "RPBE": -0.477}, "equal_mean_free_paths": {"r²SCAN": -0.357, "PBEsol": -0.358, "LAK": -0.35, "HSE06": -0.375}, "equal_relaxation_times": {"r²SCAN": -0.452, "PBEsol": -0.453, "LAK": -0.444, "HSE06": -0.472}}, "transverse_magnetoresistance_at_100_T_nm_percent": {"r²SCAN": 0.027, "PBEsol": 0.027, "LAK": 0.027, "HSE06": 0.028}}, "structure_in_r²SCAN": {"conventional_cell": {"lengths_A": [4.117, 4.117, 4.117], "angles_deg": [90.0, 90.0, 90.0]}, "primitive_vectors_A": [[4.117, 0.0, 0.0], [0.0, 4.117, 0.0], [0.0, 0.0, 4.117]], "fractional_sites": [["Sc", 0.0, 0.0, 0.0], ["Ir", 0.0, 0.5, 0.5], ["Ir", 0.5, 0.0, 0.5], ["Ir", 0.5, 0.5, 0.0], ["B", 0.5, 0.5, 0.5]]}, "run_times": ["r²SCAN relaxation of the crystal, with a search for lower electronic states, in our DFT code (5 atoms): 92 s on 32 vCPUs (Intel Xeon).", "r²SCAN Fermi sheets at 295 K, with their orbits in a magnetic field, in our DFT code (5 atoms): 35 s on 16 vCPUs (Intel Xeon).", "r²SCAN Fermi sheets at 0 K, with their orbits in a magnetic field, in our DFT code, 2 runs (5 atoms): 9 to 16 s each on 16 vCPUs (AMD EPYC, Intel Xeon).", "PBEsol Fermi sheets at 295 K, with their orbits in a magnetic field, in our DFT code (5 atoms): 19 s on 16 vCPUs (Intel Xeon).", "LAK Fermi sheets at 295 K, with their orbits in a magnetic field, in our DFT code (5 atoms): 17 s on 16 vCPUs (AMD EPYC).", "HSE06 Fermi sheets at 295 K, with their orbits in a magnetic field, in our DFT code (5 atoms): 25 s on 16 vCPUs (AMD EPYC).", "r²SCAN with spin–orbit coupling Fermi sheets at 295 K, with their orbits in a magnetic field, in our DFT code (5 atoms): 35 s on 16 vCPUs (Intel Xeon).", "r²SCAN phonons and their Hall coefficient, in our DFT code (5 atoms): 1,370 s on 32 vCPUs (AMD EPYC)."]}